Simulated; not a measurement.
{"formula": "CuAu8Ge2", "space_group": "C2/m", "property": "plasma frequency and Fermi velocity", "method": {"name": "r²SCAN", "program": "The DFT code and BoltzTraP2 26.3.1", "known_error": "In our tests on 28 metals, its plasma frequencies missed the measured ones by 13% in the median and were mostly too high, most of all in the magnets Fe and FeSn, at 1.7 and 2.6 times the measured."}, "notes": ["BoltzTraP2 interpolated the bands from 2234 irreducible k-points. The sums over the Fermi surface are at 300 K, without spin–orbit coupling. The plasma frequency is Drude's, unscreened. All electrons are taken to have one mean free path λ, which isn't calculated. Correlations that make electrons heavier are left out."], "structure": {"cell": {"a": 8.088, "b": 10.738, "c": 4.924, "beta": 115.7}, "sites": [["Cu", "2a", 0, 0, 0], ["Au", "4g", 0, 0.2774, 0], ["Au", "4i", 0.2811, 0, 0.8656], ["Au", "8j", 0.1924, 0.3669, 0.6223], ["Ge", "4h", 0, 0.1476, 0.5]], "relaxed_in": "r²SCAN", "starting_structure": "a calculated one from the Alexandria database"}, "values": {"plasma_frequency_eV": 5.48, "rms_fermi_velocity_1e5_m_per_s": 8.18, "resistivity_times_mean_free_path_1e-16_ohm_m2": 14.1, "lowest_plasma_frequency_eV": 5.14, "highest_plasma_frequency_eV": 5.66, "resistivity_times_mean_free_path_along_best_axis_1e-16_ohm_m2": 13.4, "resistivity_times_mean_free_path_along_worst_axis_1e-16_ohm_m2": 15.6}, "ground_state": {"method": "r²SCAN", "program": "dft", "energy_above_hull_meV_per_atom": 98, "magnetic_order": "none"}, "notes_on_the_results": {"notes": ["The plasma frequency is 5.66 eV along b, 5.64 at 8° from [10−1] and 5.14 at 21° from [101], with a root mean square of 5.48. On their own k-mesh, these sums have 0.30 states per eV and atom at the Fermi level.", "The resistivity times λ is 13.4 × 10⁻¹⁶ Ω m² at 19° from [10−1], 13.6 along b and 15.6 at 11° from [101], with a harmonic mean of 14.1."]}, "run_times": {"this_property": ["r²SCAN single point with band energies, 9 runs (11 atoms, 256 k-points): from 16 s (bands at 320 k-points) to 74 s (bands at 831 k-points) on 16 vCPUs, summing to 4.3 min.", "BoltzTraP2, band interpolation and Boltzmann transport, 4 runs (11 atoms, 5 bands): from 7 s (126 irreducible k-points) to 30 s (2,234 irreducible k-points) on 4 vCPUs (AMD EPYC), summing to 54 s.", "Together these used 72 vCPU-minutes."]}}